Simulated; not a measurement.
{"formula": "Ca3Mo2O7", "space_group": "Cc", "property": "infrared spectrum", "method": {"name": "r²SCAN+U (U = 2.7 eV on Mo), from the harmonic vibrations at Γ and the Born charges, with those charges from Berry phases, and with the electronic permittivity in HSE06", "program": "dft", "known_error": "In our tests of r²SCAN on 200 measured infrared and Raman lines of 41 crystals, half of the frequencies were within 1.6% and nine in ten within 7%, soft ones worst, but no intensity was compared with a measurement; none of those tests was on a magnet."}, "notes": ["In our tests HSE06's electronic permittivity was 5% below the measured one in MnO, and 7 to 25% below PBEsol+U's in four oxides.", "By symmetry, the optical modes are 34A′ + 35A″, seen in both Raman and infrared spectra.", "Only a few kinds of bond are examined in naming a mode's motion, so it may also stretch others.", "The lines are at their harmonic, transverse frequencies. Stability away from Γ wasn't calculated. Intensities are areas, averaged over directions and for a mole of the formula as it's written. A relative one has the largest as 100. Brackets give the direction of the field that is absorbed. Only the main shares of the kinetic energy are given.", "The remaining notes are on the crystal's structure and ground state.", "The gap in r²SCAN+U may be too narrow, but a U on Mo or W can also open a gap in a crystal that is really a metal.", "r²SCAN+U can choose the wrong magnetic order, or give one to a crystal that really has none.", "With a U, an order of the d orbitals can distort a crystal far more than it really does."], "structure": {"cell": {"a": 19.339, "b": 5.528, "c": 5.706, "beta": 90.16}, "sites": [["Ca", "4a", 0, 0.2342, 0], ["Ca", "4a", 0.1889, 0.2415, 0.8916], ["Ca", "4a", 0.3114, 0.2576, 0.3885], ["Mo", "4a", 0.1005, 0.2522, 0.4461], ["Mo", "4a", 0.3992, 0.2481, 0.9427], ["O", "4a", 0.0812, 0.0447, 0.7514], ["O", "4a", 0.1186, 0.4552, 0.1451], ["O", "4a", 0.1999, 0.164, 0.4788], ["O", "4a", 0.3001, 0.3379, 0.9808], ["O", "4a", 0.38, 0.0535, 0.6549], ["O", "4a", 0.4205, 0.4451, 0.2356], ["O", "4a", 0.4997, 0.1581, 0.9169]], "relaxed_in": "r²SCAN+U (U = 2.7 eV on Mo)", "starting_structure": "a calculated one from the Materials Project"}, "values": {"infrared_active_lines": 69, "strongest_line_cm-1": 515, "its_intensity_km_per_mol": 2063, "total_intensity_km_per_mol": 13714, "highest_polar_longitudinal_frequency_cm-1": 742, "lines": [{"frequency_cm-1": 99, "symmetry": "A″ (∥ b)", "relative_intensity": 0, "raman_active": true, "kinetic_energy": "Mo 56%, O 26%, Ca 18%"}, {"frequency_cm-1": 101, "symmetry": "A′ (⊥ b)", "relative_intensity": 0, "raman_active": true, "kinetic_energy": "Mo 55%, O 24%, Ca 20%"}, {"frequency_cm-1": 139, "symmetry": "A′ (⊥ b)", "relative_intensity": 1, "raman_active": true, "kinetic_energy": "Ca 64%, Mo 23%"}, {"frequency_cm-1": 147, "symmetry": "A′ (⊥ b)", "relative_intensity": 0, "raman_active": true, "kinetic_energy": "Ca 69%, O 27%"}, {"frequency_cm-1": 147, "symmetry": "A″ (∥ b)", "relative_intensity": 0, "raman_active": true, "kinetic_energy": "Ca 64%, Mo 26%"}, {"frequency_cm-1": 153, "symmetry": "A″ (∥ b)", "relative_intensity": 1, "raman_active": true, "kinetic_energy": "Ca 83%"}, {"frequency_cm-1": 162, "symmetry": "A′ (⊥ b)", "relative_intensity": 0, "raman_active": true, "kinetic_energy": "O 56%, Ca 37%"}, {"frequency_cm-1": 162, "symmetry": "A″ (∥ b)", "relative_intensity": 0, "raman_active": true, "kinetic_energy": "Ca 65%, Mo 24%"}, {"frequency_cm-1": 173, "symmetry": "A′ (⊥ b)", "relative_intensity": 2, "raman_active": true, "kinetic_energy": "Ca 49%, O 36%"}, {"frequency_cm-1": 173, "symmetry": "A″ (∥ b)", "relative_intensity": 0, "raman_active": true, "kinetic_energy": "Ca 68%, Mo 17%"}, {"frequency_cm-1": 184, "symmetry": "A″ (∥ b)", "relative_intensity": 0, "raman_active": true, "kinetic_energy": "Mo 43%, Ca 40%, O 17%"}, {"frequency_cm-1": 189, "symmetry": "A″ (∥ b)", "relative_intensity": 9, "raman_active": true, "kinetic_energy": "Ca 45%, O 41%"}, {"frequency_cm-1": 196, "symmetry": "A′ (⊥ b)", "relative_intensity": 5, "raman_active": true, "kinetic_energy": "Mo 40%, Ca 35%, O 26%"}, {"frequency_cm-1": 205, "symmetry": "A′ (⊥ b)", "relative_intensity": 0, "raman_active": true, "kinetic_energy": "Ca 41%, Mo 34%, O 26%"}, {"frequency_cm-1": 209, "symmetry": "A″ (∥ b)", "relative_intensity": 0, "raman_active": true, "kinetic_energy": "Ca 64%, O 19%, Mo 17%"}, {"frequency_cm-1": 211, "symmetry": "A′ (⊥ b)", "relative_intensity": 5, "raman_active": true, "kinetic_energy": "Ca 62%, Mo 32%"}, {"frequency_cm-1": 220, "symmetry": "A′ (⊥ b)", "relative_intensity": 9, "raman_active": true, "kinetic_energy": "Ca 51%, O 40%"}, {"frequency_cm-1": 225, "symmetry": "A′ (⊥ b)", "relative_intensity": 7, "raman_active": true, "kinetic_energy": "Ca 53%, O 26%, Mo 21%"}, {"frequency_cm-1": 226, "symmetry": "A″ (∥ b)", "relative_intensity": 0, "raman_active": true, "kinetic_energy": "Ca 51%, O 29%, Mo 20%"}, {"frequency_cm-1": 227, "symmetry": "A″ (∥ b)", "relative_intensity": 0, "raman_active": true, "kinetic_energy": "Ca 59%, O 30%"}, {"frequency_cm-1": 229, "symmetry": "A″ (∥ b)", "relative_intensity": 2, "raman_active": true, "kinetic_energy": "O 41%, Ca 41%, Mo 18%"}, {"frequency_cm-1": 231, "symmetry": "A′ (⊥ b)", "relative_intensity": 5, "raman_active": true, "kinetic_energy": "Ca 55%, O 42%"}, {"frequency_cm-1": 237, "symmetry": "A′ (⊥ b)", "relative_intensity": 3, "raman_active": true, "kinetic_energy": "O 55%, Ca 42%"}, {"frequency_cm-1": 241, "symmetry": "A″ (∥ b)", "relative_intensity": 0, "raman_active": true, "kinetic_energy": "Ca 76%"}, {"frequency_cm-1": 251, "symmetry": "A′ (⊥ b)", "relative_intensity": 2, "raman_active": true, "kinetic_energy": "Ca 47%, O 39%"}, {"frequency_cm-1": 265, "symmetry": "A″ (∥ b)", "relative_intensity": 0, "raman_active": true, "kinetic_energy": "Ca 52%, O 35%"}, {"frequency_cm-1": 266, "symmetry": "A′ (⊥ b)", "relative_intensity": 11, "raman_active": true, "kinetic_energy": "O 66%, Ca 25%"}, {"frequency_cm-1": 267, "symmetry": "A″ (∥ b)", "relative_intensity": 3, "raman_active": true, "kinetic_energy": "Mo 53%, Ca 31%, O 17%"}, {"frequency_cm-1": 275, "symmetry": "A′ (⊥ b)", "relative_intensity": 10, "raman_active": true, "kinetic_energy": "O 81%"}, {"frequency_cm-1": 276, "symmetry": "A″ (∥ b)", "relative_intensity": 6, "raman_active": true, "kinetic_energy": "O 61%, Mo 29%"}, {"frequency_cm-1": 282, "symmetry": "A″ (∥ b)", "relative_intensity": 4, "raman_active": true, "kinetic_energy": "O 76%"}, {"frequency_cm-1": 290, "symmetry": "A′ (⊥ b)", "relative_intensity": 8, "raman_active": true, "kinetic_energy": "Ca 53%, O 45%"}, {"frequency_cm-1": 292, "symmetry": "A″ (∥ b)", "relative_intensity": 6, "raman_active": true, "kinetic_energy": "O 84%"}, {"frequency_cm-1": 310, "symmetry": "A′ (⊥ b)", "relative_intensity": 0, "raman_active": true, "kinetic_energy": "O 56%, Ca 27%, Mo 17%"}, {"frequency_cm-1": 312, "symmetry": "A″ (∥ b)", "relative_intensity": 2, "raman_active": true, "kinetic_energy": "O 81%"}, {"frequency_cm-1": 320, "symmetry": "A′ (⊥ b)", "relative_intensity": 17, "raman_active": true, "kinetic_energy": "Mo 36%, O 36%, Ca 28%"}, {"frequency_cm-1": 322, "symmetry": "A″ (∥ b)", "relative_intensity": 2, "raman_active": true, "kinetic_energy": "Mo 48%, O 34%, Ca 18%"}, {"frequency_cm-1": 325, "symmetry": "A′ (⊥ b)", "relative_intensity": 11, "raman_active": true, "kinetic_energy": "O 76%"}, {"frequency_cm-1": 331, "symmetry": "A′ (⊥ b)", "relative_intensity": 7, "raman_active": true, "kinetic_energy": "O 60%, Mo 29%"}, {"frequency_cm-1": 337, "symmetry": "A″ (∥ b)", "relative_intensity": 11, "raman_active": true, "kinetic_energy": "O 75%"}, {"frequency_cm-1": 338, "symmetry": "A′ (⊥ b)", "relative_intensity": 18, "raman_active": true, "kinetic_energy": "O 65%, Mo 23%"}, {"frequency_cm-1": 342, "symmetry": "A″ (∥ b)", "relative_intensity": 40, "raman_active": true, "kinetic_energy": "O 68%, Mo 21%"}, {"frequency_cm-1": 356, "symmetry": "A′ (⊥ b)", "relative_intensity": 30, "raman_active": true, "kinetic_energy": "O 70%, Mo 23%"}, {"frequency_cm-1": 372, "symmetry": "A″ (∥ b)", "relative_intensity": 7, "raman_active": true, "kinetic_energy": "O 78%"}, {"frequency_cm-1": 381, "symmetry": "A′ (⊥ b)", "relative_intensity": 7, "raman_active": true, "kinetic_energy": "O 68%, Mo 28%"}, {"frequency_cm-1": 385, "symmetry": "A″ (∥ b)", "relative_intensity": 20, "raman_active": true, "kinetic_energy": "O 78%, Mo 16%"}, {"frequency_cm-1": 393, "symmetry": "A″ (∥ b)", "relative_intensity": 11, "raman_active": true, "kinetic_energy": "O 89%"}, {"frequency_cm-1": 396, "symmetry": "A′ (⊥ b)", "relative_intensity": 46, "raman_active": true, "kinetic_energy": "O 82%"}, {"frequency_cm-1": 406, "symmetry": "A″ (∥ b)", "relative_intensity": 0, "raman_active": true, "kinetic_energy": "O 93%"}, {"frequency_cm-1": 413, "symmetry": "A′ (⊥ b)", "relative_intensity": 9, "raman_active": true, "kinetic_energy": "O 88%"}, {"frequency_cm-1": 419, "symmetry": "A″ (∥ b)", "relative_intensity": 1, "raman_active": true, "kinetic_energy": "O 74%, Mo 17%"}, {"frequency_cm-1": 422, "symmetry": "A″ (∥ b)", "relative_intensity": 2, "raman_active": true, "kinetic_energy": "O 97%"}, {"frequency_cm-1": 424, "symmetry": "A″ (∥ b)", "relative_intensity": 1, "raman_active": true, "kinetic_energy": "O 97%"}, {"frequency_cm-1": 426, "symmetry": "A′ (⊥ b)", "relative_intensity": 4, "raman_active": true, "kinetic_energy": "O 89%"}, {"frequency_cm-1": 460, "symmetry": "A′ (⊥ b)", "relative_intensity": 0, "raman_active": true, "kinetic_energy": "O 86%"}, {"frequency_cm-1": 501, "symmetry": "A′ (⊥ b)", "relative_intensity": 53, "raman_active": true, "kinetic_energy": "O 94%", "motion": "stretches Mo–O"}, {"frequency_cm-1": 505, "symmetry": "A″ (∥ b)", "relative_intensity": 7, "raman_active": true, "kinetic_energy": "O 92%", "motion": "stretches Mo–O"}, {"frequency_cm-1": 515, "symmetry": "A′ (⊥ b)", "relative_intensity": 100, "raman_active": true, "kinetic_energy": "O 95%", "motion": "stretches Mo–O"}, {"frequency_cm-1": 516, "symmetry": "A″ (∥ b)", "relative_intensity": 8, "raman_active": true, "kinetic_energy": "O 95%", "motion": "stretches Mo–O"}, {"frequency_cm-1": 522, "symmetry": "A′ (⊥ b)", "relative_intensity": 71, "raman_active": true, "kinetic_energy": "O 94%", "motion": "stretches Mo–O"}, {"frequency_cm-1": 529, "symmetry": "A″ (∥ b)", "relative_intensity": 54, "raman_active": true, "kinetic_energy": "O 94%", "motion": "stretches Mo–O"}, {"frequency_cm-1": 555, "symmetry": "A″ (∥ b)", "relative_intensity": 14, "raman_active": true, "kinetic_energy": "O 93%", "motion": "stretches Mo–O"}, {"frequency_cm-1": 594, "symmetry": "A″ (∥ b)", "relative_intensity": 0, "raman_active": true, "kinetic_energy": "O 99%", "motion": "stretches Mo–O"}, {"frequency_cm-1": 620, "symmetry": "A′ (⊥ b)", "relative_intensity": 0, "raman_active": true, "kinetic_energy": "O 96%", "motion": "stretches Mo–O"}, {"frequency_cm-1": 630, "symmetry": "A′ (⊥ b)", "relative_intensity": 3, "raman_active": true, "kinetic_energy": "O 99%", "motion": "stretches Mo–O"}, {"frequency_cm-1": 660, "symmetry": "A′ (⊥ b)", "relative_intensity": 0, "raman_active": true, "kinetic_energy": "O 92%", "motion": "stretches Mo–O"}, {"frequency_cm-1": 693, "symmetry": "A′ (⊥ b)", "relative_intensity": 1, "raman_active": true, "kinetic_energy": "O 97%", "motion": "stretches Mo–O"}, {"frequency_cm-1": 734, "symmetry": "A″ (∥ b)", "relative_intensity": 0, "raman_active": true, "kinetic_energy": "O 100%", "motion": "stretches Mo–O"}, {"frequency_cm-1": 741, "symmetry": "A″ (∥ b)", "relative_intensity": 0, "raman_active": true, "kinetic_energy": "O 99%", "motion": "stretches Mo–O"}]}, "ground_state": {"method": "r²SCAN+U", "program": "dft", "energy_above_hull_meV_per_atom": 10, "magnetic_order": "antiferromagnetic"}, "notes_on_the_results": {"notes": ["The Born charges, as means over directions and each element's atoms, are 2.50 for Ca, 5.13 for Mo and −2.54 for O. A line's dipole needn't follow from the mean Born charges, since their principal values run from 1.62 to 3.26 for Ca, from 4.25 to 6.16 for Mo and from −4.74 to −1.30 for O.", "The remaining notes are on the crystal's structure and ground state.", "The crystal's relaxation began in space group Cmc2_1 with 24 atoms in the primitive cell, and didn't keep that symmetry."]}, "run_times": {"this_property": ["r²SCAN+U finite-difference Γ-point phonons with their ground state (24 atoms, 72 k-points, spin-polarised): 2.8 h on 16 vCPUs (AMD EPYC).", "r²SCAN+U single point with Berry-phase polarisation, 73 runs (24 atoms, 7×7×7 k-mesh, spin-polarised): 6.8 to 13 min each on 16 vCPUs (AMD EPYC), summing to 10 h.", "HSE06 single point (24 atoms, 32 k-points, spin-polarised): 14 min on 16 vCPUs (AMD EPYC).", "HSE06 DFPT permittivity and Born charges with their ground state (24 atoms, 32 k-points, spin-polarised): 81 min on 32 vCPUs (AMD EPYC).", "Together these used 257 vCPU-hours."]}}